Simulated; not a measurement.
{"title": "A matched pair for the selective deposition of Ru: Ru(chd)(CO)₃, with BuSH as the inhibitor, on Cu(111) and on SiOCH", "precursor": "Ru(chd)(CO)₃ [tricarbonyl(1,3-cyclohexadiene)ruthenium]", "inhibitor": "BuSH [butanethiol]", "co-reactant": "H₂ [hydrogen]", "series": ["Selective deposition: each precursor, after BuSH [butanethiol], on two surfaces. The first is bare Cu(111), and the second is methylated amorphous SiO₂ (a model of SiOCH), with 2.8 Si–CH₃ and 1.4 OH per nm²", "Selective deposition: Ru(chd)(CO)₃ [tricarbonyl(1,3-cyclohexadiene)ruthenium], after each inhibitor, on two surfaces. The first is bare Cu(111), and the second is methylated amorphous SiO₂ (a model of SiOCH), with 2.8 Si–CH₃ and 1.4 OH per nm²"], "method": "Plane-wave PAW DFT, on periodic slabs. Learned potentials quenched any glass and proposed the poses and paths, and r²SCAN+rVV10 refined the lowest, so it gives the structures, bond lengths and charges. The other functionals' energies are single points on those structures, with hybrids only where the slab has a gap. A lower pose or path may exist, and only a few sorts of first reaction were searched. On a layer those were up to three sorts at what is left of the surface, and one attack on the inhibitor.", "known_errors": "Such calculations failed our test of whether they predict a measured selectivity. A kinetic rule, which we fixed beforehand, turned their energies into a call of growth on one surface, on the other, or with no selectivity. It was right for 22 of 50 published cases (44%), where always saying “no selectivity” is right for 25. Of the 25 selective cases it got 6 and had 3 backwards, and it called 9 of the other 25 selective. Where all the functionals agreed it was right for 19 of 38. On 24 further cases it got 11, as does that same guess. This tests the slabs, the energies and that rule together, and says nothing of any one energy's accuracy. The simpler comparisons of rates that are given here weren't tested themselves, and neither they nor the methods' agreement should be read as a forecast of whether or where a film grows. Each surface is one small, ideal patch, which is taken to stay as it is. A rate is that of the most reactive site that was found, however scarce, so a face with few such sites can seem as reactive as one with many. Steps, grain boundaries, dirt, later reactions, the precursor's decomposition in the gas and the growth of nuclei are left out, so a ratio of first steps' rates isn't a film's selectivity. This method's transition states missed our check against measurements: r²SCAN+rVV10 put 18 of 19, mostly of small molecules on silicon and metals, lower against the gas than experiments do, and was off by 0.38 eV on average (76% of their mean size, or 3.7 decades in a rate at 250 °C), and rev-vdW-DF2 by 0.30 eV (59%). A second check judged r²SCAN+rVV10's mean errors by pass marks that we fixed beforehand. Its measurements are mostly of small molecules, and its desorptions mostly of weakly bound ones, near 200 K. The 55 free-energy barriers to desorption from metals were 22% off, mostly too high, which passes, but is no better than guessing one value for all (rev-vdW-DF2 was 30% off, mostly too low, and misses). Without Au and Ag r²SCAN+rVV10's error is 32%, which would miss. The 31 on bare oxides and graphite were 18% off, which passes (rev-vdW-DF2 was 29% off, and misses). The 20 prefactors of desorption were 1.5 decades off, mostly too high, which only just passes, but is no better than guessing one value for all. The 16 free-energy barriers to a first reaction on metals were 26% off, mostly too low, which misses (rev-vdW-DF2 was 26% off, mostly too low, and misses). The 14 free-energy barriers to a layer's decomposition on metals were 51% off, mostly too high, which misses, and is no better than guessing one value for all (rev-vdW-DF2 was 50% off, and misses). The worst was four times too high, in a perfect layer that left its fragments no free site, and 3 more layers gave no value. The 10 chances that a precursor reacts at a collision were 4.2 decades off, too high in 8, which misses, and is no better than guessing one value for all (rev-vdW-DF2 was 4.0 decades off, too high in 8, and misses). About half of those references are our estimates from the dose that saturates a face, whereas the calculation is for its best site. The 12 chances that H₂ or CH₄ reacts at a collision with a metal were 1.6 decades off, too high in 12, which passes (rev-vdW-DF2 was 1.0 decades off, too high in 10, and passes). The 43 full layers' densities were 27% off, which misses. On metals the outcome was right for 42 of 43 molecules that react on heating, and 18 of 27 that leave whole, which misses. Another 5 of its slowest cases hadn't ended. No rate was checked for a precursor of Mo, Ru or Hf, on a native oxide, or for any precursor on a layer. The SiOCH slab may not be in its lowest form. ", "definitions": "Energies are electronic ones, in eV, with no zero-point term. A binding energy, a top and a reaction energy count from the surface and the molecule apart, and are negative where they lie lower. A reaction's top is its highest saddle, or what stands in for one, and its products may lie higher still. Its barrier is that top above the whole molecule's bound state, as it's given. No barrier was searched between that state and the gas or a path's start, so the desorption barrier is taken as the binding's size. A reaction's values are those of the site where its path was followed, and its product may lie lower at another. A table of the fastest reaction's rates takes each method's own fastest at each temperature. But on a layer each reaction's way in from the gas was followed too, and gives the top where it's the harder step. A layer's loss counts from the intact layer, with any co-reactant apart. It's that of one of the better-held molecules, so a weaker one may go sooner, and the last ones later. A method that has no value for it is given r²SCAN+rVV10's in the fates. Those and the uptakes are a freshly dosed layer's, before any co-reactant. A star marks what is bound to the surface, and ·H a molecule or ligand that has taken up a hydrogen.", "rates": {"about": "Rates are by transition-state theory, from each named method's energies on r²SCAN+rVV10's structures, with a value for each temperature. The spread is the range of the methods' logarithms. rev-vdW-DF2 and optB88-vdW are close kin, so their agreement shows little. Gases are ideal, with their translation, rigid rotation, symmetry number and spin. Calculated vibrations are r²SCAN+rVV10's harmonic ones, of the whole molecule and of the surface's light atoms that it engages. A small imaginary one counts as real, and any under 50 cm⁻¹ is raised to that. Estimated vibrations come from a rule of ours, which turns a gas's rigid motions into soft vibrations and is fitted to calculated ones, so their prefactors are only typical ones. On 919 calculated states, most of them outside that fit, it misses the free energy's thermal part by 12% on average (about 13-fold in a rate at 280 °C), and by far more with bulky ligands, so it's shifted to match a like calculated state where there is one. For a bulky precursor that is bonded or reacting on an insulator's layer, that shift instead comes from fits of ours to how tightly its structure is held, made on about 4,000 calculated states. With each face left out in turn, they miss those states' thermal part by 5% on average (about threefold in a rate at 250 °C). They're less sure in the most crowded states, and at a top that is no saddle. On a conductor's layer the same fits are used, and are less sure, since they were made on insulators. They're corrected there by half of their mean miss on the clean face, for that precursor or else for others. Every site is taken to cover 0.2 nm², to match the calculated one, to ignore its neighbours and to trap each molecule that strikes it while it's empty. Desorption follows from that by detailed balance. “At once” marks a constant over kT/h, about 10¹³ s⁻¹, where this theory fails and no spread is given. A reaction's rate is how fast an unreacted site is converted for good, if that were its only reaction. A product can fall back until its by-product leaves, or until a further step uses it up, which is assumed to take a second. Only the time that a site spends unreacted is counted, so a rate can exceed that step's. A layer's group that leaves as a molecule counts as lost only once it's in the gas. An H atom that splits off an arriving molecule on a metal is assumed not to return. The rate includes the wait for a molecule, so it can't exceed the collisions, and methods that all reach that limit may still differ on the barrier. Tunnelling, other conformers and a weakly bound molecule's free gliding are left out, so the spread isn't the whole error. These are single steps on an ideal face, and not rates of growth.", "celsius": [150, 250, 350], "pressures_Pa": {"precursor": 10, "inhibitor": 100, "co-reactant": 100}}, "surfaces": {"Cu(111)": {"is": "bare Cu(111)", "work_function_eV": {"r²SCAN+rVV10": 4.93}}, "SiOCH": {"is": "methylated amorphous SiO₂ (a model of SiOCH), with 2.8 Si–CH₃ and 1.4 OH per nm²", "note": "This is one patch of 1.5 nm² of one glass, whose sites differ from each other and from other patches'. It has strained small rings, and hollows about 5 Å deep. Its methyls are all on top, where a real low-k film also has them inside, and often pores.", "slab's_band_edges_from_the_vacuum_eV": {"r²SCAN+rVV10": {"highest_filled": -7.73, "lowest_empty": -1.43}, "HSE06-D3(BJ)": {"highest_filled": -8.57, "lowest_empty": -1.24}}}}, "precursor_on_the_clean_surfaces": {"Cu(111)": {"cell": "0.88 nm², 64 atoms before the gas, 4×4 k-points and 540 eV", "doubts": ["Some of these results are doubtful; see the notes after them."], "whole_molecule": {"held_by": "2 bonds between its C and the face's Cu and 2 bonds between its Ru and the face's Cu", "shortest_distances_Å": {"its C to the face's Cu": 1.94, "its Ru to the face's Cu": 2.71}, "its_most_stretched_bond": "Ru–C, by 13%", "bader_charge_of_the_bound_molecule_e": -0.35, "binding_energy_eV": {"r²SCAN+rVV10": -1.17, "rev-vdW-DF2": -0.6, "optB88-vdW": -0.68, "spread": "0.57 eV (49%)"}, "vibrations": "calculated", "desorption": {"log10_prefactor_per_second_at_250_C": 18.4, "log10_rate_constant_per_second": {"r²SCAN+rVV10": [5.2, 7.7, 9.4], "rev-vdW-DF2": [11.9, "at once", "at once"], "optB88-vdW": [11.1, 12.5, "at once"], "spread": [6.7, null, null]}}}, "fastest_reaction_by_r²SCAN+rVV10_at_250_C": {"equation": "Ru(chd)(CO)₃ → Ru(CO)₃* + chd*", "doubts": ["Some of these results are doubtful; see the notes after them."], "sort": "scission of its Ru–chd bond", "lengths_at_its_top_Å": {"Ru–C, parting": 4.68}, "bader_charge_of_the_gas's_atoms_at_its_end_e": -0.45, "reaction_energy_eV": {"r²SCAN+rVV10": -1.77, "rev-vdW-DF2": -1.11, "optB88-vdW": -1.24, "spread": "0.66 eV (37%)"}, "vibrations": "calculated", "notes_on_the_results": {"doubts": ["Another proposed path, which might be lower, came to nothing in DFT.", "On its path the molecule comes near its periodic image, so the values include that contact.", "Its reaction energy is that of a lower form of the product, to which no way was calculated."]}}, "other_reactions": [{"equation": "Ru(chd)(CO)₃ → Ru(chd)(CO)₂* + CO*", "r²SCAN+rVV10": {"reaction_energy_eV": -1.77}, "notes_on_the_results": {"doubts": ["At 250 °C its product mostly falls back."]}}, {"equation": "Ru(chd)(CO)₃ → RuC₈H₇O₂* + H* + CO*, in which further bonds part too", "r²SCAN+rVV10": {"reaction_energy_eV": -1.48}, "notes_on_the_results": {"doubts": ["Bonds other than its own changed too, and the energies include that."]}}], "notes_on_the_results": {"doubts": ["The lowest pose, at -1.45 eV in r²SCAN+rVV10, has one of the molecule's own bonds open. It isn't taken as the bound molecule, as a reaction's path opens such a bond on its way. That can be easy, and a molecule that settles in that pose is held more firmly, and may face higher barriers, than is given."]}}, "SiOCH": {"cell": "1.45 nm², 109 atoms before the gas, 1×1 k-points and 540 eV", "whole_molecule": {"held_by": "1 hydrogen bond between its O and the face's H", "shortest_distances_Å": {"its O to the face's H": 2.04}, "bader_charge_of_the_bound_molecule_e": 0.01, "binding_energy_eV": {"r²SCAN+rVV10": -0.68, "rev-vdW-DF2": -0.6, "optB88-vdW": -0.85, "HSE06-D3(BJ)": -0.74, "ωB97M-V": -0.7, "spread": "0.25 eV (37%)"}, "vibrations": "calculated", "desorption": {"log10_prefactor_per_second_at_250_C": 18.3, "log10_rate_constant_per_second": {"r²SCAN+rVV10": [11.5, 12.8, "at once"], "rev-vdW-DF2": [12.5, "at once", "at once"], "optB88-vdW": [9.5, 11.2, 12.3], "HSE06-D3(BJ)": [10.8, 12.2, "at once"], "ωB97M-V": [11.3, 12.7, "at once"], "spread": [3.0, null, null]}}}, "fastest_reaction_by_r²SCAN+rVV10_at_250_C": {"equation": "Ru(chd)(CO)₃ → Ru(chd)(CO)₂* + CO", "sort": "loss of its CO to the gas", "lengths_at_its_top_Å": {"Ru–C, parting": 2.53, "Ru–O, forming": 2.67}, "reaction_energy_with_the_by_product_in_the_gas_eV": {"r²SCAN+rVV10": 1.0, "rev-vdW-DF2": 1.07, "optB88-vdW": 0.81, "HSE06-D3(BJ)": 0.91, "ωB97M-V": 0.68, "spread": "0.39 eV (39%)"}, "desorption_barrier_of_the_by_product_eV": {"r²SCAN+rVV10": 0.33, "rev-vdW-DF2": 0.33, "optB88-vdW": 0.4, "HSE06-D3(BJ)": 0.37, "ωB97M-V": 0.32, "spread": "0.08 eV (24%)"}, "vibrations": "calculated and estimated", "log10_prefactor_per_second_at_250_C": 12.9}, "other_reactions": [{"equation": "O–H* + Ru(chd)(CO)₃ → O–Ru(CO)₃(chd·H)*", "r²SCAN+rVV10": {"reaction_energy_eV": -0.48}, "notes_on_the_results": {"doubts": ["At 250 °C its product mostly falls back."]}}]}}, "inhibitor_on_the_clean_surfaces": {"Cu(111)": {"cell": "0.88 nm², 64 atoms before the gas, 4×4 k-points and 510 eV", "whole_molecule": {"held_by": "1 bond between its S and the face's Cu", "shortest_distances_Å": {"its S to the face's Cu": 2.34}, "bader_charge_of_the_bound_molecule_e": 0.05, "binding_energy_eV": {"r²SCAN+rVV10": -1.14, "rev-vdW-DF2": -0.9, "optB88-vdW": -1.0, "spread": "0.24 eV (21%)"}, "vibrations": "calculated", "desorption": {"log10_prefactor_per_second_at_250_C": 17.3, "log10_rate_constant_per_second": {"r²SCAN+rVV10": [4.6, 7.0, 8.7], "rev-vdW-DF2": [7.4, 9.3, 10.6], "optB88-vdW": [6.3, 8.4, 9.9], "spread": [2.8, 2.3, 1.9]}}}, "fastest_reaction_by_r²SCAN+rVV10_at_250_C": {"equation": "BuSH → SBu* + H*, by S–H scission", "doubts": ["Some of these results are doubtful; see the notes after them."], "sort": "scission of its S–H bond", "lengths_at_its_top_Å": {"S–H, parting": 1.67}, "bader_charge_of_the_gas's_atoms_at_its_end_e": -0.68, "reaction_energy_eV": {"r²SCAN+rVV10": -1.89, "rev-vdW-DF2": -1.42, "optB88-vdW": -1.44, "spread": "0.47 eV (25%)"}, "vibrations": "calculated", "log10_prefactor_per_second_at_250_C": 13.1, "notes_on_the_results": {"doubts": ["Its reaction energy is that of a lower form of the product, to which no way was calculated."]}}, "other_reactions": [{"equation": "BuSH → SH* + C₄H₉*", "doubts": ["Some of these results are doubtful; see the notes after them."], "r²SCAN+rVV10": {"reaction_energy_eV": -1.34}, "notes_on_the_results": {"doubts": ["At 250 °C its product mostly falls back.", "Its reaction energy is that of a lower form of the product, to which no way was calculated."]}}]}, "SiOCH": {"cell": "1.45 nm², 109 atoms before the gas, 1×1 k-points and 540 eV", "whole_molecule": {"held_by": "1 hydrogen bond between its S and the face's H and 1 hydrogen bond between its H and the face's O", "shortest_distances_Å": {"its S to the face's H": 2.22, "its H to the face's O": 2.27}, "bader_charge_of_the_bound_molecule_e": 0.06, "binding_energy_eV": {"r²SCAN+rVV10": -0.76, "rev-vdW-DF2": -0.75, "optB88-vdW": -0.96, "HSE06-D3(BJ)": -0.87, "ωB97M-V": -0.77, "spread": "0.21 eV (28%)"}, "vibrations": "calculated", "desorption": {"log10_prefactor_per_second_at_250_C": 16.9, "log10_rate_constant_per_second": {"r²SCAN+rVV10": [9.3, 10.8, 11.7], "rev-vdW-DF2": [9.4, 10.8, 11.8], "optB88-vdW": [6.8, 8.8, 10.1], "HSE06-D3(BJ)": [7.9, 9.6, 10.8], "ωB97M-V": [9.1, 10.6, 11.6], "spread": [2.6, 2.0, 1.7]}}}, "fastest_reaction_by_r²SCAN+rVV10_at_250_C": {"equation": "OH* + BuSH → SBu* + H₂O", "sort": "condensation of its S–H with the face's O–H group", "lengths_at_its_top_Å": {"S–H, parting": 1.76, "Si–O, parting": 1.8, "H–O, forming": 1.11, "Si–S, forming": 2.4}, "reaction_energy_with_the_by_product_in_the_gas_eV": {"r²SCAN+rVV10": 0.29, "rev-vdW-DF2": 0.25, "optB88-vdW": 0.14, "HSE06-D3(BJ)": 0.13, "ωB97M-V": 0.24, "spread": "0.16 eV (55%)"}, "desorption_barrier_of_the_by_product_eV": {"r²SCAN+rVV10": 0.32, "rev-vdW-DF2": 0.26, "optB88-vdW": 0.31, "HSE06-D3(BJ)": 0.26, "ωB97M-V": 0.28, "spread": "0.06 eV (19%)"}, "vibrations": "calculated and estimated", "log10_prefactor_per_second_at_250_C": 11.5}, "other_reactions": [{"equation": "BuSH → SBu* + H*, by S–H scission, opening one of the face's Si–O bonds", "r²SCAN+rVV10": {"reaction_energy_eV": -0.4}, "notes_on_the_results": {"doubts": ["At 250 °C its product mostly falls back."]}}]}}, "inhibitor_layers": {"Cu(111)": {"form": "a layer of C₄H₉S from BuSH, held by S–Cu bonds (BuSH → C₄H₉S* + ½ H₂)", "molecules_in_the_cell": 9, "molecules_per_nm2": 6.1, "height_Å": 7.9, "bonds_to_the_face": {"S–Cu": {"for_each_molecule": 3.0, "mean_Å": 2.31}}, "share_of_the_face_hidden_from_above": 0.97, "widest_opening_from_above_Å": 0.4, "widest_opening_with_one_missing_Å": 2.2, "energy_of_adding_the_first_eV": {"r²SCAN+rVV10": -1.59, "rev-vdW-DF2": -1.2, "optB88-vdW": -1.23, "spread": "0.39 eV (25%)"}, "loss_by_heat": {"equation": "C₄H₉S* → C₄H₉* + S*", "doubts": ["Some of these results are doubtful; see the notes after them."], "reaction_energy_eV": {"r²SCAN+rVV10": 1.39, "rev-vdW-DF2": 1.29, "optB88-vdW": 1.25, "spread": "0.14 eV (10%)"}, "vibrations": "calculated and estimated", "log10_rate_of_crossing_its_top_per_molecule_per_second": {"r²SCAN+rVV10": [-5.1, -1.6, 0.7], "rev-vdW-DF2": [-3.7, -0.5, 1.7], "optB88-vdW": [-3.4, -0.3, 1.9], "spread": [1.7, 1.3, 1.2]}, "notes_on_the_results": {"doubts": ["By r²SCAN+rVV10 at 250 °C its product mostly falls back, so its rate of crossing is an upper limit on its decomposing by this path.", "In C₄H₉S* → C₄H₉* + S* nothing was followed to the gas. Its products lie where the path ended, which may be far above their lowest places. So the molecule may decompose nearly as fast as it crosses that top."]}}, "loss_by_H₂": {"equation": "C₄H₉S* + H₂ → BuSH + H*", "reaction_energy_with_the_by_product_in_the_gas_eV": {"r²SCAN+rVV10": 1.69, "rev-vdW-DF2": 1.47, "optB88-vdW": 1.7, "spread": "0.23 eV (14%)"}, "the_same_with_the_product_settled_to_a_lower_form_which_the_rates_do_not_use_eV": {"r²SCAN+rVV10": 1.4, "rev-vdW-DF2": 1.22, "optB88-vdW": 1.45, "spread": "0.23 eV (16%)"}, "vibrations": "calculated", "notes_on_the_results": {"doubts": ["This is of H₂'s binding. No bound state of the whole molecule was found."]}}}, "SiOCH": {"no_layer": "No layer was built, since by r²SCAN+rVV10 the whole molecule leaves within a second even at 100 °C, and no reaction that was found would leave a lasting product within an hour at 1 kPa and up to 400 °C."}}, "precursor_on_a_full_layer": {"Cu(111)": {"note": "These take the layer as given, though r²SCAN+rVV10 doesn't show it to stay at 350 °C.", "cell": "1.48 nm², with 234 atoms in the slab and its layer, 2×2 k-points and a cutoff of 540 eV", "not_searched": ["The clean face's reaction Ru(chd)(CO)₃ → RuC₈H₇O₂* + H* + CO*, in which further bonds part too wasn't searched here."], "whole_molecule": {"held_by": "no bond or hydrogen bond, going by distances", "shortest_distances_Å": {"its H to an inhibitor's H": 2.24}, "height_of_its_Ru_above_the_undisturbed_layer's_highest_heavy_atom_Å": 3.9, "bader_charge_of_the_bound_molecule_e": -0.01, "binding_energy_eV": {"r²SCAN+rVV10": -0.37, "rev-vdW-DF2": -0.34, "optB88-vdW": -0.53, "spread": "0.19 eV (51%)"}, "vibrations": "estimated", "desorption": {"log10_rate_constant_per_second": {"r²SCAN+rVV10": ["at once", "at once", "at once"], "rev-vdW-DF2": ["at once", "at once", "at once"], "optB88-vdW": ["at once", "at once", "at once"]}}}}}, "precursor_on_a_layer_with_one_molecule_missing": {"Cu(111)": {"note": "These take the layer as given, though r²SCAN+rVV10 doesn't show it to stay at 350 °C.", "cell": "1.48 nm², with 220 atoms in the slab and its layer, 2×2 k-points and a cutoff of 540 eV", "not_searched": ["The clean face's reaction Ru(chd)(CO)₃ → RuC₈H₇O₂* + H* + CO*, in which further bonds part too wasn't searched here.", "The products of scission of its Ru–chd bond didn't keep their bonds as DFT relaxed them."], "whole_molecule": {"held_by": "no bond or hydrogen bond, going by distances", "shortest_distances_Å": {"its H to an inhibitor's H": 2.29}, "height_of_its_Ru_above_the_undisturbed_layer's_highest_heavy_atom_Å": 1.7, "bader_charge_of_the_bound_molecule_e": -0.01, "binding_energy_eV": {"r²SCAN+rVV10": -0.6, "rev-vdW-DF2": -0.5, "optB88-vdW": -0.8, "spread": "0.30 eV (50%)"}, "vibrations": "estimated", "desorption": {"log10_rate_constant_per_second": {"r²SCAN+rVV10": [12.2, "at once", "at once"], "rev-vdW-DF2": ["at once", "at once", "at once"], "optB88-vdW": [9.9, 11.4, 12.5]}}}, "other_reactions": [{"equation": "Ru(chd)(CO)₃ → Ru(chd)(CO)₂* + CO*", "r²SCAN+rVV10": {"reaction_energy_eV": 1.78}, "notes_on_the_results": {"doubts": ["At 250 °C its product mostly falls back."]}}]}}, "comparison": {"about": "These are calculated steps on ideal slabs, and no forecast of whether or where a film grows, even where the methods agree. A rule that we built on such steps called 22 of 50 published cases of selective deposition rightly (44%), where always saying “no selectivity” gets 25. What follows comes from the same states as the rates above. The precursor's uptake is how often an empty site gains it for at least a second. Where the bound molecule stays that long, every collision is assumed to count, less any that a calculated saddle before that state turns back. Otherwise it's the collisions times the chance of its likeliest reaction that leaves its central atom there. It has a range where a product can fall back or carry that atom off, or where the whole molecule, if it ignored its neighbours, would fill most sites but leaves within a second, as the further step that uses that state up takes a second or no time. Where r²SCAN+rVV10 has a by-product leave within that second, its calculated exit is the further step, and gives no range. By our own criterion the inhibitor stays where a lone molecule takes the layer's form within 100 s at 100 Pa, and then can't return to the gas within a second. A form that loses an H to a metal, or an acidic one to a bare metallic nitride's N or a metal's adsorbed O (whose hop to the metal is assumed), stays instead unless it's over 0.2 eV uphill in free energy, with that H adsorbed or gone as H₂ at 0.1 Pa, and always where we lack the H's energy. The layer is then taken to be complete, unless heat removes one of its molecules, or takes one over the top of a scission on a metal (other than a β hydrogen's), within a second, which may only thin it, and the precursor then has no rate. Nor has it where a form that wouldn't last crosses such a top, or loses one of two fragments other than H, sooner than it returns to the gas. Otherwise, where no form stays the surface is taken to be clean, though a few molecules may still break there, and where only another form does, whose layer wasn't calculated, the precursor has no rate. A layer is full by our own cut-off on what a further molecule gains, and a missing molecule's site is as it was before the inhibitor came. Further bonds, cross-links and reactions of a molecule's leftover ligands are left out, and only a few sorts of loss were searched. A form that has given off a by-product is assumed not to return, though on a hydroxylated oxide it might, by taking a neighbouring OH's proton.", "the_inhibitor's_fate": {"Cu(111)": {"r²SCAN+rVV10": ["stays", "stays", "may decompose"], "rev-vdW-DF2": ["stays", "stays", "may decompose"], "optB88-vdW": ["stays", "stays", "thins or decomposes"]}, "SiOCH": {"r²SCAN+rVV10": ["reacts too slowly to stay", "reacts too slowly to stay", "reacts too slowly to stay"], "rev-vdW-DF2": ["reacts too slowly to stay", "reacts too slowly to stay", "reacts too slowly to stay"], "optB88-vdW": ["reacts too slowly to stay", "reacts too slowly to stay", "reacts too slowly to stay"], "HSE06-D3(BJ)": ["reacts too slowly to stay", "reacts too slowly to stay", "reacts too slowly to stay"], "ωB97M-V": ["reacts too slowly to stay", "reacts too slowly to stay", "reacts too slowly to stay"]}}, "log10_of_the_precursor's_uptake_on_Cu(111)_over_that_on_SiOCH": {"without the inhibitor": {"r²SCAN+rVV10": ["14.6 to 15.6", "12.8 to 14.8", "9.5 to 13.5"], "rev-vdW-DF2": ["11.4 to 17.6", "7.3 to 15.2", "4.5 to 13.3"], "optB88-vdW": ["9.5 to 13.3", "5.8 to 12.6", "3.2 to 11.4"], "spread": [5.1, 7.0, 6.3]}}, "at_250_C": {"the inhibitor": "By r²SCAN+rVV10, on Cu(111) the inhibitor stays, and on SiOCH it reacts too slowly to stay. On Cu(111) heat breaks up a better-held molecule of the layer in very roughly 10^2 s (C₄H₉S* → C₄H₉* + S*, +1.4 eV), though its fragments lie so high, where its path ended, that they would nearly always rejoin. What that leaves can differ from the calculated gap.", "without the inhibitor": "By r²SCAN+rVV10, on Cu(111) the precursor is taken up by reacting (Ru(chd)(CO)₃ → Ru(CO)₃* + chd*), at about 10^4 s⁻¹. On SiOCH the precursor is taken up by reacting (Ru(chd)(CO)₃ → Ru(chd)(CO)₂* + CO), at under 10^-10 s⁻¹, or at about 10^-9 s⁻¹ if the product of another path (O–H* + Ru(chd)(CO)₃ → O–Ru(CO)₃(chd·H)*), which can fall back, is used up at once. Its calculated uptake is at least tenfold faster on Cu(111) by all 3 methods."}}}